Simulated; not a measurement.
{"what": "The passage of one Pt atom through graphene with a divacancy whose 4 rim atoms are replaced by N.", "series": ["Metals through graphene with a divacancy whose 4 rim atoms are replaced by N (the metal changes)", "Pt through openings in graphene (the opening changes)"], "method": "Plane-wave PAW DFT in our DFT code, with a smooth cutoff about 570 eV, Gaussian smearing of 0.05 eV, a dipole correction and a search for lower electronic states at each minimum and top. Structures, and every value that names no other method, are from r²SCAN+rVV10 on a shifted 2×2 k-mesh, at its own lattice constant. The values of HSE06+rVV10, rev-vdW-DF2, RPBE are single points at those structures, and not their own minima or saddles. HSE06's rVV10 has our DFT code's own fitted damping. RPBE has no dispersion. Each value under energies includes the change that r²SCAN+rVV10 gave on a shifted 4×4 k-mesh. The periodic cell is neutral, with one guest, and the sheet free-standing, with no substrate, metal film or field. Energies are static, with no zero-point or thermal terms, and with collinear spin and no spin–orbit coupling.", "search": "The learned potential PET-MAD-S 1.6 proposed the structures: it dropped the atom on up to ten spots of each face (or of one, where they're alike) and put it at 16 random places in the sheet, all within 2.5 Å of the defect's middle. The minima and tops given here were then relaxed in r²SCAN+rVV10, with every atom free and the cell fixed, the tops by a climbing elastic band. The atom was also dropped into the widest channel in r²SCAN+rVV10 itself. The path is the lowest over all those hops, which may be joined through copies by symmetry. Hops that looked far lower than the highest weren't climbed. No path was tried on which the atom stays behind in place of one of the sheet's, so a lower route may exist.", "lab_check": "The barriers are unchecked, as we found no measured one for a metal's passage through a known opening. Against related measurements, mostly on supported sheets or bulk crystals, r²SCAN+rVV10 missed two of our marks. Taking a top under the free atom's energy plus 0.3 eV as passable, it gave 4 of 5 reported outcomes (3 of them inferred with DFT's help), but not the only one that was blocked, Au at bilayer silica. For K on graphene it gave a binding 46% (0.46 eV) stronger, and a height just over 7% lower, than those on graphite, against marks of 25% and 7%. It met our marks on 6 bond lengths in graphene's holes (1.2% off on average; 4 are EXAFS fits of N-doped carbon powders) and on adatoms' sites and magnetism (5 of 6 right, but not Co's site).", "known_errors": "The search can miss a lower path or minimum. A second one, with other random starts and twice the effort, moved 5 of 58 random cases' barriers by over 0.1 eV: one down by 0.4 eV (53%), and four up by 8 to 14%. Another learned potential led DFT to a barrier over 0.1 eV lower in 2 of 27 (by 4 to 5%), and to such a deeper minimum in 1 of 28 (by 7% of its binding). Cells about twice as large moved 10 barriers by 0.05 eV on average (1.5% of their mean, but 45% of the smallest), and their binding energies by up to 7%, though the cases that depend most on the k-mesh weren't among them. In 4 cases VASP, on the same structures, differed by up to 0.02 eV in the barrier (at most 8%) and up to 0.13 eV in the binding energy (29% of that one).", "definitions": "A minimum counts if the guest has pulled none of the sheet's atoms from its place and lies within 3.3 Å of the defect's axis, or else only where no other was found. A landing is the lowest such one that an atom dropped from that side relaxed into, which can lie within the sheet, or at which the proposed paths stopped at over 0.5 Å from the middle on that side, if the way from there has the same top. A barrier is the path's top over that landing, so it leaves out the energy to get away again afterwards. The binding energy is the free atom's and the empty sheet's, less that of the deepest minimum that counts, which needn't lie on the path. A height is over the sheet's middle plane, as that lies about the atom. The solid metal is fcc Pt.", "empty_sheet": {"cell": "C66N4", "unstrained_lattice_constant_A": 2.455, "faces_are_alike": true, "widest_straight_channel_radius_to_the_nuclei_A": 1.92, "buckling_A": 0.3, "cell_moment_muB": {"r²SCAN+rVV10": 0.0, "HSE06+rVV10": 0.0, "rev-vdW-DF2": 0.0, "RPBE": 0.0}, "work_function_of_the_upper_face_eV": 4.51, "about": "This is the lowest form that was found from starts near the plain cut. One whose atoms have hopped to other sites could be lower.", "largest_move_as_the_opening_relaxed_A": 0.17}, "free_atom_moment_muB": {"r²SCAN+rVV10": 2.0, "HSE06+rVV10": 2.0, "rev-vdW-DF2": 2.0, "RPBE": 2.0}, "outcome": "From above the atom relaxes as far as it does from below, so no barrier was found on the way in. What holds it back is the depth of its minimum. In r²SCAN+rVV10 the opening holds the atom 6.4 eV more tightly than the perfect sheet does, so getting away costs more than passing.", "energies": {"barrier_from_above_eV": {"r²SCAN+rVV10": 0.0}, "binding_energy_eV": {"r²SCAN+rVV10": 8.19, "HSE06+rVV10": 8.02, "rev-vdW-DF2": 7.93, "RPBE": 6.49}, "deepest_minimum_over_the_solid_metal_eV": {"r²SCAN+rVV10": -2.08}, "deepest_minimum_over_an_adatom_on_the_perfect_sheet_eV": {"r²SCAN+rVV10": -6.44, "HSE06+rVV10": -6.42, "rev-vdW-DF2": -6.08, "RPBE": -5.4}}, "agreement": {"binding_energy": "The 4 functionals span 1.70 eV (21% of r²SCAN+rVV10's value), and agree on the sign."}, "landing_from_above": {"height_A": -0.01, "nearest_neighbours_A": {"N": [1.95, 1.95, 1.95, 1.95]}, "guest_hirshfeld_moment_muB": 0.0, "guest_bader_charge_e": 0.86, "largest_move_of_a_sheet_atom_A": 0.18, "cell_moment_muB": {"r²SCAN+rVV10": 0.0, "HSE06+rVV10": 0.0, "rev-vdW-DF2": 0.0, "RPBE": 0.0}, "work_function_of_the_upper_face_eV": 4.21}, "structures": {"about": "Cartesian positions in Å, from r²SCAN+rVV10, of the guest and of 24 of the sheet's atoms about its way.", "cell": [[14.728, 0.0, 0.0], [-7.364, 12.755, 0.0], [0.0, 0.0, 14.0]], "empty": ["C -1.75 2.47 -0.07", "N -0.57 1.83 -0.15", "C -1.82 3.90 -0.04", "C 1.82 -3.90 0.04", "N 0.57 -1.83 0.15", "C 1.75 -2.47 0.06", "N 1.87 0.43 -0.15", "C 3.02 -0.27 -0.07", "C 0.58 2.49 -0.12", "C 1.87 1.75 -0.12", "C -0.60 4.62 -0.04", "C 0.62 3.91 -0.06", "C 2.99 -1.72 0.00", "C 4.29 0.38 -0.04", "C 3.08 2.50 -0.06", "C -4.29 -0.38 0.04", "C -3.08 -2.50 0.06", "C -3.02 0.27 0.06", "N -1.87 -0.43 0.15", "C -2.99 1.72 0.00", "C -0.62 -3.91 0.06", "C 0.60 -4.62 0.04", "C -1.87 -1.75 0.12", "C -0.58 -2.49 0.12"], "landing_from_above": ["Pt 0.00 0.00 -0.01", "C -1.74 2.47 -0.01", "N -0.51 1.88 -0.02", "C -1.80 3.90 -0.01", "C 1.80 -3.90 0.00", "N 0.51 -1.88 -0.01", "C 1.74 -2.47 0.00", "N 1.88 0.50 -0.02", "C 3.01 -0.27 -0.01", "C 0.66 2.58 -0.02", "C 1.90 1.87 -0.02", "C -0.60 4.64 -0.01", "C 0.65 3.97 -0.01", "C 2.96 -1.71 -0.01", "C 4.28 0.39 -0.01", "C 3.11 2.54 -0.01", "C -4.28 -0.39 0.00", "C -3.11 -2.54 0.01", "C -3.01 0.27 0.00", "N -1.88 -0.50 -0.01", "C -2.96 1.71 -0.01", "C -0.65 -3.97 0.01", "C 0.60 -4.64 0.01", "C -1.90 -1.87 0.00", "C -0.66 -2.58 0.00"]}, "run_times": ["relaxation with r²SCAN+rVV10 in our DFT code (2 atoms): 4 s on 8 vCPUs (AMD EPYC).", "starting structures, relaxed by the learned potential PET-MAD-S 1.6 (70 atoms): 80 s on 4 vCPUs (AMD EPYC).", "r²SCAN+rVV10 relaxations in our DFT code, with searches for lower electronic states, 8 runs (70 to 71 atoms): 103 to 498 s each on 16 vCPUs (AMD EPYC).", "a search for resting places and paths, by the learned potential PET-MAD-S 1.6 (71 atoms): 112 s on 8 vCPUs (AMD EPYC).", "single points in our DFT code, with searches for lower electronic states, by r²SCAN+rVV10, rev-vdW-DF2, RPBE, 3 runs (1 to 71 atoms): 229 to 693 s each on 16 vCPUs (AMD EPYC).", "HSE06+rVV10 single point in our DFT code, started from r²SCAN+rVV10's, with searches for lower electronic states, 3 runs (1 to 71 atoms): 30 to 45 s each on one H200.", "r²SCAN+rVV10 relaxation of the solid metal in our DFT code (1 atoms): 10 s on 8 vCPUs (AMD EPYC)."]}